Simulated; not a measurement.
{"fragment": "CC(O)O", "formula": "C2O2", "face": "Ru(10-15)", "about": "Part of a network of reactions for the thermal atomic layer deposition of Ru on itself. The slab was cut from the crystal at rev-vdW-DF2's lattice (a = 2.711, c = 4.276 Å), and is 7.2 Å thick, with its lowest 50% of atoms held. It has narrow (0001) terraces, between steps of both close-packed sorts. In rev-vdW-DF2's tests of this slab with Cl, CO and an adatom, a finer k-mesh than the energies' moved an energy of adsorption by up to 0.01 eV (0.6%), a wider cell (where the site was the same) by 0.01 eV (0.6%), and more held layers by 0.13 eV (7.0%), where the percentages are of those energies' mean size.", "method": "Plane-wave PAW DFT. rev-vdW-DF2 made the structures and vibrations, from starts that learned potentials proposed, and r²SCAN+rVV10, optB88-vdW and RPBE are single points on those structures. optB88-vdW is close kin to rev-vdW-DF2, so their agreement shows little, and RPBE has no dispersion, so it binds large fragments too weakly. A star marks what is adsorbed. Each fragment is alone in its cell on a clean face, where a film that grows is crowded and rough. Energies are electronic, with no zero-point energy unless they say so. The slab is Ru80, with its lowest 40 atoms held, in a cell of 1.35 nm² by 22.5 Å, with a dipole correction. Its k-mesh is 2×2 shifted for structures and 3×3 for energies, which are extrapolated from a Gaussian smearing of 0.2 eV. Each energy had a search for lower electronic states. rev-vdW-DF2's also tested for a magnet, and the other methods have spin only where it found one. Free molecules and solids were relaxed in rev-vdW-DF2 too, in cells and meshes of their own, and each method has one cutoff for them and the slab. Atoms count as bonded within 1.22 times the sum of their covalent radii plus 0.1 Å, and hollows of different stacking aren't told apart. Wavenumbers are with the slab held still, so by the reduced mass the stretch of a bond to one of its atoms is too low, by up to about half where that atom is much the lighter.", "search": "The learned potential PET-MAD relaxed 112 starts, which were made by docking it at random sites. It then tried 64 changes to the lowest. Another learned potential relaxed 144 more starts. DFT relaxed 5 of the proposed structures.", "known_errors": ["Against 9 binding energies of H, O and small molecules on Ru, Rh and Ir, derived from measurements, the mean absolute error was 0.33 eV (29% of the mean size) in rev-vdW-DF2, 0.49 (43%) in r²SCAN+rVV10, 0.33 (29%) in optB88-vdW and 0.29 (25%) in RPBE. In rev-vdW-DF2, all of them were too strong. RPBE's error is mostly that of NH₃ and two alkanes, which it binds too weakly or not at all. In rev-vdW-DF2, 7 differences between them of over 0.2 eV (0.61 on average) were 25% off, and 100% had the right sign. So rev-vdW-DF2 missed our pass mark (0.2 eV and 25%, with differences under 50% off and 85% right in sign). Trends between faces are barely tested. No measured case had a halogen, a precursor or a large ligand, or was on Mo or a compound.", "No measured case had B, Si, P, a bare cluster or a C–C scission, and the error in an energy of formation grows with each atom.", "A random 75 early fragments were searched again, about three times as hard and from another seed. In rev-vdW-DF2 that found a state over 0.1 eV lower (3% of a mean formation energy) in 6 of them, by at most 0.8 eV. The larger ones among them had had about 50 to 65 starts on PET-MAD, where later ones have 112."], "first_starts_that_became_something_else_on_PET-MAD": {"cyclo[C(O)CO]*": 1}, "formation_energy_eV": {"reaction": "2 CH4(g) + 2 H2O(g) → CC(O)O* + 6 H2(g)", "rev-vdW-DF2": 1.75, "r²SCAN+rVV10": 1.94, "optB88-vdW": 1.75, "RPBE": 3.02, "range": "1.27 eV, 60% of their mean size (0.19 eV without RPBE)", "signs": "agree"}, "in_rev-vdW-DF2": {"bonded": "C to 3 Ru; C to 2 Ru; O to 1 Ru (×2)", "bonds_to_the_slab_Å": {"C1–Ru(s)": [2.03, 2.05, 2.05], "C2–Ru(s)": [2.44, 2.44], "O3–Ru(s)": [2.04], "O4–Ru(s)": [2.04]}, "own_bonds_Å": {"C1–C2": 1.48, "C2–O3": 1.32, "C2–O4": 1.32}, "bader_charge_e": -1.26, "bader_charges_e": {"C1": -0.5, "C2": 1.29, "O3": -1.02, "O4": -1.02}, "work_function_eV": {"clean": 4.87, "with_it": 5.24}, "d_band_centre_of_the_bonded_atoms_when_clean_eV": -1.45, "largest_move_of_a_slab_atom_Å": 0.14, "wavenumbers_cm-1": "153 215 284 343 349 433 566 614 665 932 1150 1230", "poses_and_their_eV_above_it_on_the_structures_mesh": [["C to 3 Ru; C to 2 Ru; O to 1 Ru (×2)", 0.0], ["C to 3 Ru; O to 2 Ru", 0.11], ["C to 3 Ru; O to 1 Ru (×2)", 0.29], ["C to 4 Ru; O to 1 Ru (×2)", 0.48], ["C to 4 Ru; O to 1 Ru", 0.57]], "structure_Å": "C1 0.00 0.00 -0.05; C2 0.97 0.11 1.07; O3 1.54 -0.98 1.55; O4 1.30 1.29 1.55; Ru(s) 0.17 1.43 -1.50; Ru(s) 0.48 -1.37 -1.50; Ru(s) -1.93 -0.21 -0.63; Ru(s) 2.44 1.66 -0.09; Ru(s) 2.75 -1.10 -0.09"}, "run_times": ["a search for a fragment's poses with the learned potential PET-MAD (84 atoms): 693 s on 16 vCPUs (Intel Xeon).", "relaxations with a learned potential, and not DFT (84 atoms): 18 s on one shared H100.", "rev-vdW-DF2 relaxation of a slab, 6 runs (80 to 84 atoms): 45 to 220 s each on 16 vCPUs (AMD EPYC, Intel Xeon).", "rev-vdW-DF2 single point on a slab, with a search for lower electronic states, 3 runs (80 to 84 atoms): 29 to 484 s each on 16 vCPUs (AMD EPYC, Intel Xeon).", "r²SCAN+rVV10 single point on a slab, with a search for lower electronic states, 2 runs (80 to 84 atoms): 156 to 548 s each on 16 vCPUs (AMD EPYC, Intel Xeon).", "optB88-vdW single point on a slab, with a search for lower electronic states, 2 runs (80 to 84 atoms): 54 to 117 s each on 16 vCPUs (AMD EPYC).", "RPBE single point on a slab, with a search for lower electronic states, 2 runs (80 to 84 atoms): 37 to 108 s each on 16 vCPUs (AMD EPYC, Intel Xeon).", "rev-vdW-DF2 force constants of an adsorbate by finite differences in the DFT code (84 atoms): 2,287 s on 16 vCPUs (Intel Xeon)."]}